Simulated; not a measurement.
{"formula": "Cs5AuO2(CO3)", "space_group": "Pmm2", "property": "spin–orbit splittings at the band edges", "method": {"name": "r²SCAN with spin–orbit coupling", "program": "dft", "known_error": "In our tests on 11 semiconductors with no atom heavier than tellurium, r²SCAN's split-off energies were typically 5% under the measured ones (in Carrier and Wei, arXiv:cond-mat/0403409), while its gaps are usually too narrow, and its spin splittings have had only one test against measurement (Sakano et al., arXiv:1205.3005)."}, "notes": ["The bands, and so the gap, were made self-consistent with spin–orbit coupling, with no atom moved.", "Coordinates of k are in the reciprocal axes of the conventional cell.", "The remaining notes are on the crystal's structure and ground state.", "In our tests on compounds of Rh, Ir, Pd, Pt or Au with oxygen or a halogen, the gap in r²SCAN+rVV10 was typically 30 to 50% narrower than HSE06's, which may itself be too wide."], "caution": "Some of these results are doubtful; see the notes after them.", "structure": {"cell": {"a": 5.722, "b": 9.714, "c": 5.867}, "sites": [["Cs", "1a", 0, 0, 0], ["Cs", "2g", 0, 0.2606, 0.476], ["Cs", "2h", 0.5, 0.2723, 0.946], ["Au", "1b", 0, 0.5, 0.9815], ["C", "1c", 0.5, 0, 0.4951], ["O", "1c", 0.5, 0, 0.7162], ["O", "2g", 0, 0.2939, 0.9832], ["O", "2h", 0.5, 0.1158, 0.3855]], "relaxed_in": "r²SCAN+rVV10", "starting_structure": "a calculated one, made by putting other elements into a structure from the Materials Project or the Crystallography Open Database and relaxing it with the learned potential PET-OMat"}, "values": {"r²SCAN_gap_without_the_coupling_eV": 1.37, "r²SCAN_gap_with_the_coupling_eV": 1.3, "valence_top_at": "near k = (0.02, 0.5, 0)", "conduction_bottom_at": "zone-boundary point k = (0, 0, 0.5)", "valence_spin_splitting_meV": 8, "valence_spin_splitting_coefficient_α_eV_Å": 0.18, "conduction_spin_splitting_meV": 0, "conduction_spin_splitting_coefficient_α_eV_Å": "under 0.05"}, "ground_state": {"method": "r²SCAN+rVV10", "program": "dft", "energy_above_hull_meV_per_atom": 62, "magnetic_order": "none"}, "notes_on_the_results": {"notes": ["r²SCAN's gap with the coupling, 1.30 eV, is well under HSE06's with spin–orbit coupling, 2.19, which can make the spin splittings many times too large.", "Without the coupling, neither edge is a threefold level that lies clear of the other bands, so no split-off energy is given.", "Spins at the valence edge: the band's two branches lie 8.1 meV apart. The edge lies 0.023 Å⁻¹ from the zone-boundary point k = (0, 0.5, 0), where time reversal makes them meet, and 2.0 meV higher than the band there. Near that point they part by 2αk, with a linear coefficient α of 0.18 eV Å along [1 0 0] and next to nothing across it. The spins keep mostly to one axis, along [0 1 0]. Their component along it makes up 100% of their squared length, with each direction of k weighted by its splitting squared. Rashba's pattern makes up 49% of the spins' squared length, with the same weights.", "Spins at the conduction edge: the band's two branches lie within 1 meV of each other. Near the zone-boundary point k = (0, 0, 0.5) they have no splitting that is linear in k, or one with a coefficient under 0.05 eV Å."]}, "run_times": {"this_property": ["r²SCAN single point, 2 runs (12 atoms): 20 s (36 k-points) and 27 s (120 k-points) on 4 vCPUs (Intel Xeon).", "r²SCAN single point with band energies (12 atoms, 36 k-points, bands at 67 k-points): 16 s on 16 vCPUs (Intel Xeon).", "r²SCAN single point with band energies, 2 runs (12 atoms, 36 k-points): 21 s (bands at 7 k-points) and 35 s (bands at 23 k-points) on 4 vCPUs (Intel Xeon).", "r²SCAN+SOC single point with band energies (12 atoms, 36 k-points, with a search for the band edges over many further k-points): 70 s on 16 vCPUs (Intel Xeon).", "Together these used 30 vCPU-minutes."]}}